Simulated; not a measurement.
{"formula": "CuCrO2", "space_group": "R-3m", "property": "the electronic and static permittivities, Born charges and optical vibrations at Γ", "method": {"name": "the dielectric response, starting from the crystal as relaxed in r²SCAN+rVV10", "program": "our DFT code", "run_in": "r²SCAN+rVV10, with HSE06's ε∞", "by_quantity": ["birefringence: HSE06, on the structure from r²SCAN+rVV10, of the electrons alone, at long wavelengths; in size", "electronic permittivity: HSE06, on the structure from r²SCAN+rVV10", "refractive index: HSE06, on the structure from r²SCAN+rVV10, of the electrons alone, at long wavelengths"], "in_general": "Perturbation theory gives the electronic permittivity and, except in most magnets, the Born charges. Where it can't take the ground state's functional, another stands in. Harmonic vibrations give the ions' part. Against measurements, r²SCAN's electronic permittivity was typically 5% off (HSE06's 2%), at worst 31% high or 66% low, and the top frequency 3%. Across 120 crystals, r²SCAN's static permittivity was typically 4% off below 20, and 21% above. Our DFT code gives the electrons' response and force constants. A repeat uses VASP. Our own scripts take slopes where runs give only forces or Berry phases, impose symmetry and sum rules, find the modes, and apply Gonze and Lee's formulas."}, "caution": "Some of these results are doubtful; see the notes after them.", "values": {"electronic_permittivity": "5.7 (in HSE06, on the structure from r²SCAN+rVV10)", "static_permittivity": 8.5, "refractive_index": "2.387 (in HSE06, on the structure from r²SCAN+rVV10)", "birefringence": "0.27 (in HSE06, on the structure from r²SCAN+rVV10)", "lowest_optical_vibration_at_Γ_in_cm⁻¹": "143 (in r²SCAN+rVV10)", "highest_vibration_at_Γ_without_the_longitudinal_shift_in_cm⁻¹": "707 (in r²SCAN+rVV10)", "highest_vibration_at_Γ_with_the_longitudinal_shift_in_cm⁻¹": 778}, "structure": {"cell": {"a": 2.943, "c": 17.121}, "sites": [["Cu", "3a", 0, 0, 0], ["Cr", "3b", 0, 0, 0.5], ["O", "6c", 0, 0, 0.1071]], "relaxed_in": "r²SCAN+rVV10", "starting_structure": "a measured one from the Crystallography Open Database"}, "notes_on_the_results": {"notes": ["Our DFT code calculated the vibrations at Γ and the Born charges in r²SCAN+rVV10, from the forces and the Berry phases with atoms moved, for the relaxed crystal, in its magnetic order and averaged over that order's domains. Perturbation theory here doesn't take that functional with spin, so the electronic permittivity is HSE06's, on the same structure. The field's k-mesh was a little too coarse. So the response is corrected by half of the change that PBEsol+U shows from that mesh to a converged one, since HSE06's electronic permittivity changed by about that share in our tests. Uncorrected, its mean is 5.59. In our tests HSE06's electronic permittivity was 5% below the measured one in MnO, and 7 to 25% below PBEsol+U's in four oxides.", "Electronic permittivity ε∞, with the ions held: 6.12 in the plane of a and b and 4.85 along c, with a mean of 5.70. Well below the gap and above the vibrations, the mean gives a refractive index of 2.387, and the birefringence is 0.270, with the lower index for a field along c.", "Born charges in e, as means over directions: Cu +0.90 (principal values +0.61, +0.61 and +1.47), Cr +3.11 (principal values +2.05, +3.64 and +3.64), O −2.00 (principal values −2.13, −2.13 and −1.76).", "Static permittivity, with the ions free and the cell held: 9.78 in the plane of a and b and 6.05 along c, with a mean of 8.54. Of the 2.84 that the ions add to the mean, 2.43 comes from the vibration at 510 cm⁻¹ (kinetic energy 67% O and 32% Cr) and 0.39 from that at 698 cm⁻¹ (78% O and 12% Cr). The polar vibrations' mean frequency, weighted by what each adds and taken over inverse squares, is 528 cm⁻¹. That leaves out those under 510 cm⁻¹, which together add only 0.02.", "Optical vibrations at Γ, without the longitudinal shift, in cm⁻¹: 143* (×2), 384*, 460 (×2), 510* (×2), 698*, 707. Those marked * are infrared-active. The lowest one's kinetic energy is 56% Cu, 33% Cr and 11% O, and the highest one's 100% O. With the field that a long polar wave brings, the highest frequency in any direction is 778 cm⁻¹, and that vibration's kinetic energy is 78% O and 13% Cr.", "For comparison, the crystal was relaxed again and calculated wholly in PBEsol, with a U of 2.8 eV on Cr, without dispersion forces. Its volume there is 0.9% larger. That gives a mean electronic permittivity of 7.63 and a static one of 10.3, with the lowest vibration at 144 cm⁻¹."], "on_the_method": {"caveats": ["Our DFT code calculated the vibrations at Γ and the Born charges in r²SCAN+rVV10, from the forces and the Berry phases with atoms moved, for the relaxed crystal, in its magnetic order and averaged over that order's domains. Perturbation theory here doesn't take that functional with spin, so the electronic permittivity is HSE06's, on the same structure. The field's k-mesh was a little too coarse. So the response is corrected by half of the change that PBEsol+U shows from that mesh to a converged one, since HSE06's electronic permittivity changed by about that share in our tests. Uncorrected, its mean is 5.59. In our tests HSE06's electronic permittivity was 5% below the measured one in MnO, and 7 to 25% below PBEsol+U's in four oxides."]}}, "run_times": {"this_calculation": ["Our DFT code, r²SCAN+rVV10 finite-difference Γ-point phonons with their ground state (16 atoms, 90 k-points, spin-polarised): 19 min on 16 vCPUs (AMD EPYC).", "Our DFT code, r²SCAN+rVV10 single point with Berry-phase polarisation, 13 runs (16 atoms, 150 k-points, spin-polarised): 65 s to 2.8 min each on 16 vCPUs, summing to 22 min.", "Our DFT code, HSE06 single point (16 atoms, 24 k-points, spin-polarised): 93 s on 16 vCPUs (AMD EPYC).", "Our DFT code, HSE06 DFPT permittivity and Born charges with their ground state (16 atoms, 24 k-points, spin-polarised): 17 min on 16 vCPUs (AMD EPYC).", "Our DFT code, PBEsol+U single point (16 atoms, 60 k-points, spin-polarised): 43 s on 4 vCPUs (Intel Xeon).", "Our DFT code, PBEsol+U single point, 2 runs (16 atoms, 240 k-points, spin-polarised): 15 to 20 s each on 16 vCPUs (AMD EPYC).", "Our DFT code, PBEsol+U single point with band energies, 6 runs (16 atoms, 240 k-points, spin-polarised): from 17 s (bands at 78 k-points) to 28 s (bands at 127 k-points) on 16 vCPUs (AMD EPYC), summing to 2.2 min.", "Our DFT code, PBEsol+U DFPT permittivity and Born charges with their ground state (16 atoms, 24 k-points, spin-polarised): 62 s on 16 vCPUs (AMD EPYC).", "Our DFT code, PBEsol+U DFPT permittivity and Born charges with their ground state (16 atoms, 90 k-points, 384-point k-mesh for the field's response in a reduced basis, spin-polarised): 3.5 min on 32 vCPUs (AMD EPYC).", "Our DFT code, PBEsol+U relaxation (16 atoms, 60 k-points, spin-polarised, 7 steps): 40 s on 16 vCPUs (Intel Xeon).", "Our DFT code, PBEsol+U DFPT Γ-point phonons, permittivity and Born charges with their ground state (16 atoms, 90 k-points, 384-point k-mesh for the field's response in a reduced basis, spin-polarised): 8.0 min on 32 vCPUs (Intel Xeon).", "Together these used 23 vCPU-hours."]}}